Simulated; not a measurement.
{"formula": "ZrV2F8", "space_group": "C2/m", "property": "altermagnetism and spin splitting", "method": {"name": "r²SCAN+U (U = 1 eV on V)", "program": "dft", "known_error": "Its classing of a given order agreed with a second analysis for all 137 antiferromagnets in our tests, so it is as sure as the calculated order and structure."}, "notes": ["The remaining notes are on the crystal's structure and ground state.", "In our tests on five chlorides and bromides, the gap in r²SCAN with a U was up to 1.5 eV too narrow. We have tested no fluoride, whose gap may be several eV too narrow.", "r²SCAN+U can choose the wrong magnetic order, or give one to a crystal that really has none."], "values": {"is_altermagnet": false, "largest_spin_moment_within_a_sphere_μB": 2.25}, "structure": {"cell": {"a": 9.598, "b": 7.115, "c": 4.283, "beta": 93.9}, "sites": [["Zr", "2a", 0, 0, 0], ["V", "4i", 0.3824, 0, 0.737], ["F", "4i", 0.1679, 0, 0.7445], ["F", "4i", 0.4003, 0, 0.2404], ["F", "8j", 0.099, 0.2093, 0.2457]], "relaxed_in": "r²SCAN+U (U = 1 eV on V)", "starting_structure": "a calculated one from the Alexandria database"}, "ground_state": {"method": "r²SCAN+U", "program": "dft", "energy_above_hull_meV_per_atom": 60, "magnetic_order": "antiferromagnetic"}, "notes_on_the_results": {"notes": ["In the calculated order, spins are opposed in all of the V–V pairs at 3.08 Å and in all at 3.14 Å. The real crystal's pattern can be another.", "It isn't an altermagnet, since an inversion takes one spin's atoms to the other's, which makes the two spins' bands the same at every k-point. None of the orders that were searched is one."]}}